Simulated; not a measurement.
{"formula": "Ra2NpS4", "space_group": "Pbam", "property": "electric field gradients and quadrupole couplings", "method": {"name": "r²SCAN+rVV10", "program": "dft", "known_error": "In our tests on 74 crystals, none a known magnet or with a U, 83 quadrupole couplings lay typically 10% from the measured ones, but small ones can be far off, and in four salts with nearly degenerate d orbitals Fe's Mössbauer splittings were mostly 1.6 to 3 times too large."}, "notes": ["The gradients are for atoms at rest. Vzz is the tensor's principal value of largest size. A coupling is the size of eQVzz/h, for the isotope's tabulated quadrupole moment Q (Stone, IAEA, INDC(NDS)-0833, 2021). A site's number counts its element's sites in the structure's order.", "Spin–orbit coupling is left out, which can move the gradients at and beside Np. In our tests it moved some heavy elements' by next to nothing, and Bi's in Bi₂Se₃ by over half.", "We haven't compared a gradient at Ra with measurement, so the known error doesn't cover it.", "The gradients are those of the magnetic state, whose order, uneven filling of the orbitals or slight distortion can give a site a gradient or an asymmetry that the structure's symmetry forbids. Where it makes a site's atoms differ, the largest is given. An NQR line leaves out the hyperfine field of that order, which would split it.", "The remaining notes are on the crystal's structure and ground state.", "Nearly all the compounds of Ra from which the hull is built are copies of like elements' compounds, so a missing competing phase is likelier than usual.", "A partly filled 5f shell has several states in r²SCAN, and a calculation can end in one that is up to 0.1 eV per atom above the lowest, with another gap and another ranking of the magnetic orders.", "The ground state's moments on neptunium are the spins alone, without the orbital moments that spin–orbit coupling brings. The real moments on neptunium, and their order, may be quite different, or they may vanish.", "r²SCAN puts the filled 5f levels of neptunium too high and the empty ones too low, so the real gap may be much wider than r²SCAN's.", "r²SCAN+rVV10 can choose the wrong magnetic order, or give one to a crystal that really has none."], "caution": "Some of these results are doubtful; see the notes after them.", "structure": {"cell": {"a": 7.937, "b": 12.588, "c": 4.334}, "sites": [["Ra", "4g", 0.0745, 0.3216, 0], ["Np", "2b", 0, 0, 0.5], ["S", "4g", 0.2089, 0.0503, 0], ["S", "4h", 0.135, 0.8084, 0.5]], "relaxed_in": "r²SCAN+rVV10", "starting_structure": "a guess, made by putting other elements into a known structure and scaling its cell"}, "values": {"sites": {"Ra": {"Vzz_1e21_V_per_m2": -21.6, "asymmetry": 0.14}, "Np": {"Vzz_1e21_V_per_m2": null}, "S1": {"Vzz_1e21_V_per_m2": 0.95, "asymmetry": 0.99, "isotope": "33S", "quadrupole_coupling_size_MHz": 1.59, "highest_NQR_line_MHz": 0.919}, "S2": {"Vzz_1e21_V_per_m2": 0.42, "asymmetry": 0.99, "isotope": "33S", "quadrupole_coupling_size_MHz": 0.698, "highest_NQR_line_MHz": 0.403}}}, "ground_state": {"method": "r²SCAN+rVV10", "program": "dft", "energy_above_hull_meV_per_atom": 48, "magnetic_order": "ferromagnetic", "kind_of_order_is_decided_in_this_method": false}, "notes_on_the_results": {"notes": ["In 10²¹ V/m², Vzz comes out as −26.8 (asymmetry 0.86) at Np. That isn't given as a value, since the f shell may be partly filled, and this calculation can't be relied on for which of its orbitals are filled.", "By Löwdin's projections, S1's p orbital along the axis of Vzz holds 1.54 electrons, and the two across it 1.57 each on average; S2's p orbital along the axis of Vzz holds 1.56 electrons, and the two across it 1.56 each on average. These counts move charge from anions to cations, so they compare only between sites with like neighbours, and to about 0.03 electron. In our tests an imbalance of under 0.2 electron followed the gradient poorly.", "Where the asymmetry is near 1, Vzz's sign and axis say little.", "The remaining notes are on the crystal's structure and ground state.", "The magnetic order is undecided, since the lowest states are too close to rank with confidence.", "The gap depends on the order: in r²SCAN+rVV10 and on the same k-points, another state, with opposed spins and no net moment, has a gap that is 0.10 eV wider."]}, "run_times": {"this_property": ["r²SCAN+rVV10 single point with electric field gradients (14 atoms, 96 k-points, spin-polarised): 73 s on 16 vCPUs (Intel Xeon).", "r²SCAN+rVV10 single point (14 atoms, 96 k-points, spin-polarised): 61 s on 16 vCPUs (Intel Xeon).", "Together these used 36 vCPU-minutes."]}}